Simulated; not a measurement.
{"material": "amorphous Ge₃₂As₁₂Se₂₈Te₂₈", "nominal_atomic_percent": {"As": 12.0, "Ge": 32.0, "Se": 28.0, "Te": 28.0}, "how_its_cells_were_made": "A learned potential (a NEP) cooled 6 melts of about 100 atoms (starting temperature 1200 K) at 0.7 K/ps, under 0.3 GPa, and another, PET-MAD, annealed them. VASP, in r²SCAN+rVV10 without spin, then relaxed each glass's atoms and volume at 0 K. The melts were cooled under a load, which was chosen to bring six trial glasses near their measured densities. So fast a quench leaves more disorder than a real glass has, and the composition may really crystallise or unmix.", "cell": "Number 5 of 6. One cell's values scatter about the glass's.", "atoms_in_the_cell": {"As": 12, "Ge": 32, "Se": 28, "Te": 28}, "structure": {"method": "A learned potential's quench, last relaxed in r²SCAN+rVV10 by our DFT code.", "cubic_cell_side_angstrom": 14.563, "positions_angstrom": {"As": [[4.7, 7.67, 14.1], [10.19, 9.21, 10.93], [0.21, 3.86, 3.59], [0.87, 10.58, 13.41], [6.92, 6.35, 9.37], [12.94, 3.49, 5.27], [11.76, 11.35, 6.3], [10.1, 7.79, 2.23], [13.75, 1.88, 2.54], [1.89, 2.43, 4.71], [5.62, 11.23, 2.15], [1.93, 10.18, 1.05]], "Ge": [[11.96, 12.46, 8.51], [3.19, 12.35, 7.56], [12.69, 10.6, 2.05], [1.4, 4.86, 7.43], [1.13, 13.94, 5.37], [13.75, 7.75, 9.59], [8.97, 13.69, 7.93], [5.6, 13.83, 10.16], [4.02, 11.12, 0.28], [12.02, 3.41, 1.62], [10.34, 6.66, 10.95], [2.3, 9.77, 11.03], [10.41, 7.87, 14.33], [9.66, 1.14, 3.23], [13.35, 13.06, 11.77], [4.4, 5.81, 12.52], [5.2, 7.47, 3.9], [12.31, 6.98, 3.05], [7.85, 2.68, 6.89], [6.13, 3.11, 4.0], [6.38, 2.87, 10.6], [13.03, 1.23, 13.78], [6.24, 13.71, 14.02], [10.66, 0.79, 7.01], [4.5, 13.9, 4.64], [8.78, 0.46, 12.57], [2.2, 7.73, 0.22], [13.09, 10.33, 14.22], [9.12, 9.33, 7.22], [3.08, 6.3, 10.54], [3.86, 4.5, 1.58], [12.18, 13.85, 0.6]], "Se": [[3.94, 13.51, 14.37], [11.52, 9.15, 7.26], [14.21, 3.24, 7.29], [3.2, 0.07, 6.86], [6.2, 4.01, 8.49], [6.94, 1.34, 14.03], [11.32, 2.83, 13.99], [7.06, 12.87, 11.81], [9.94, 12.64, 9.79], [11.16, 0.06, 4.79], [9.95, 14.17, 1.37], [8.54, 1.96, 10.65], [11.62, 12.16, 13.39], [4.57, 1.3, 10.77], [10.29, 3.0, 7.57], [10.17, 3.5, 3.08], [7.41, 12.15, 0.8], [2.51, 13.25, 3.44], [12.76, 0.08, 7.98], [12.97, 5.57, 1.24], [7.41, 0.86, 3.76], [12.59, 8.2, 13.33], [6.61, 14.1, 7.99], [6.47, 4.59, 12.25], [9.21, 5.79, 9.04], [7.86, 4.39, 5.19], [3.7, 12.34, 9.92], [13.54, 12.8, 2.3]], "Te": [[7.91, 9.31, 9.58], [1.03, 7.42, 11.7], [13.56, 11.15, 10.06], [2.76, 6.68, 2.69], [3.96, 8.32, 9.22], [11.89, 5.93, 5.38], [9.13, 11.81, 5.99], [10.15, 10.34, 2.62], [0.61, 7.28, 7.37], [3.29, 2.07, 2.51], [0.93, 13.16, 13.15], [12.79, 0.94, 11.19], [4.68, 9.82, 12.56], [8.91, 9.67, 13.17], [6.71, 8.89, 2.14], [5.14, 11.32, 5.99], [0.7, 1.82, 0.43], [2.28, 4.0, 9.72], [0.98, 11.42, 6.72], [6.42, 4.65, 1.78], [12.55, 5.46, 10.26], [3.37, 4.33, 5.74], [8.47, 7.33, 5.7], [14.09, 8.89, 3.37], [9.48, 5.73, 13.25], [2.74, 4.28, 13.78], [3.51, 9.54, 4.64], [6.07, 7.45, 7.05]]}}, "density": {"method": "The volume that VASP's r²SCAN+rVV10 gave after the learned potential's quench.", "known_error": "It was about 4% under the measured density in 32 chalcogenide glasses and films.", "g_per_cm3": 4.84}, "thermal_conductivity": {"method": "Calculated by the harmonic theory of Allen and Feldman, in r²SCAN+rVV10 without spin, by our plane-wave PAW DFT code. That relaxed the cell's atoms again at its volume, to 0.003 eV/Å, and found its force constants by perturbation theory, at 300 eV and Γ. They were interpolated to 4×4×4 wavevectors, with the long-ranged forces of the Born charges. A mode's diffusivity sums its couplings to the others by the heat flux, and we gave that sum's delta function a Gaussian's standard deviation of 0.36 meV, which is four spacings of the lower half of the modes. The modes have Bose–Einstein statistics, and the structure is frozen at every temperature. Anharmonicity, the long free paths of sound waves, any electrons' heat and a film's interfaces are left out.", "known_error": "It usually reads low, and it failed its check on changes. For about 35 chalcogenide glasses and films at room temperature, it gave a median of about 0.75 of the measured value, and 0.6 to 1.15 for eight in ten. Most bulk selenides read about 0.7, as did Ge₂Sb₂Te₅, the best-measured film, while one laboratory's films and two Te-rich glasses mostly read high. It followed the changes among bulk Ge–Ga–Se glasses, but among like tellurides it did worse than assuming none. Other temperatures are unchecked, and many such glasses soften or crystallise below 600 K.", "cautions": ["Some of these results are doubtful; see the notes after them."], "at_300_k_w_per_m_k": 0.135, "along_x_y_and_z_at_300_k_w_per_m_k": [0.117, 0.147, 0.141], "by_temperature_w_per_m_k": {"100 K": 0.124, "150 K": 0.13, "200 K": 0.133, "250 K": 0.134, "300 K": 0.135, "400 K": 0.136, "500 K": 0.136, "600 K": 0.136}, "notes_on_the_results": {"cautions": ["In this cell, some interpolated modes away from Γ are imaginary, and are left out."]}}, "dielectric_response": {"method": "Perturbation theory in r²SCAN+rVV10 by our DFT code, on one shifted k-point, with the ions' part from the harmonic modes at Γ. One soft mode can dominate that part in a cell.", "known_error": "These weren't checked against measurements, and defect levels in a quenched cell's gap can inflate them. In 99 chalcogenide cells the electronic constant was a median 6% above that of a method in VASP, and the static one 9%. In this cell, the program warned that the k-points may be too few for this response.", "electronic_dielectric_constant": 11.7, "static_dielectric_constant": 22.4, "mean_born_charges_e": {"As": 0.53, "Ge": 2.05, "Se": -1.66, "Te": -0.9}}, "run_times": ["r²SCAN+rVV10 relaxation, perturbation theory with a field and Allen–Feldman sums in our DFT code (100 atoms): 1,195 s on 16 vCPUs (AMD EPYC)."]}